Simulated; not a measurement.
{"formula": "RbAgCu2Cl4", "space_group": "I222", "property": "electric field gradients and quadrupole couplings", "method": {"name": "r²SCAN+rVV10", "program": "dft", "known_error": "In our tests on 74 crystals, 83 quadrupole couplings of various elements lay typically 10% from the measured ones, and within 25% four times in five, though small ones can be far off."}, "notes": ["The gradients are for atoms at rest. Vzz is the tensor's principal value of largest size. A coupling is the size of eQVzz/h, for the isotope's tabulated quadrupole moment Q (Stone, IAEA, INDC(NDS)-0833, 2021).", "The remaining notes are on the crystal's structure and ground state.", "r²SCAN binds monovalent Cu in halides too weakly against divalent Cu and the metal, by 0.3 to 0.5 eV for each Cu atom in our tests against measurement. So it makes the real CuCl, CuBr and CuI unstable, and halides with less Cu too stable.", "r²SCAN+rVV10 puts Cu's and Ag's filled d levels too high, so such a compound's gap is typically 1 to 2 eV too narrow, and can close."], "caution": "Some of these results are doubtful; see the notes after them.", "values": {"sites": {"Rb": {"Vzz_1e21_V_per_m2": 1.62, "asymmetry": 0.19, "isotope": "87Rb", "quadrupole_coupling_size_MHz": 5.24, "highest_NQR_line_MHz": 2.64}, "Ag": {"Vzz_1e21_V_per_m2": -2.82, "asymmetry": 0.39}, "Cu": {"Vzz_1e21_V_per_m2": -7.96, "asymmetry": 0.22, "Vzz_axis": "towards a neighbouring Cl", "isotope": "63Cu", "quadrupole_coupling_size_MHz": 42.3, "highest_NQR_line_MHz": 21.3}, "Cl": {"Vzz_1e21_V_per_m2": 7.85, "asymmetry": 0.95, "isotope": "35Cl", "quadrupole_coupling_size_MHz": 15.5, "highest_NQR_line_MHz": 8.85}}}, "structure": {"cell": {"a": 6.64, "b": 7.596, "c": 7.908}, "sites": [["Rb", "2a", 0, 0, 0], ["Ag", "2c", 0, 0, 0.5], ["Cu", "4j", 0, 0.5, 0.1637], ["Cl", "8k", 0.2465, 0.3214, 0.8152]], "relaxed_in": "r²SCAN+rVV10", "starting_structure": "a calculated one from the Alexandria database"}, "ground_state": {"method": "r²SCAN+rVV10", "program": "dft", "energy_above_hull_meV_per_atom": 43, "magnetic_order": "none"}, "notes_on_the_results": {"notes": ["By Löwdin's projections, Cu's d orbitals hold 9.80 electrons, and dxy + dx²−y² − (dxz + dyz)/2 − dz² is +0.16, with z along the axis of Vzz. These counts move charge from anions to cations, so they compare only between sites with like neighbours, and to about 0.03 electron. A positive imbalance makes Vzz more positive, but uneven p orbitals, which aren't counted, often outweigh it.", "Where the asymmetry is near 1, Vzz's sign and axis say little."]}, "run_times": {"this_property": ["r²SCAN+rVV10 single point with electric field gradients (8 atoms, 192 k-points): 43 s on 4 vCPUs (Intel Xeon).", "r²SCAN+rVV10 single point (8 atoms, 192 k-points): 56 s on 4 vCPUs (Intel Xeon).", "Together these used 6.6 vCPU-minutes."]}}